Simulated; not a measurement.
{"formula": "BaZrWO6", "space_group": "P-31c", "property": "Seebeck coefficient against doping and temperature", "of": {"carriers": "holes"}, "method": {"name": "Boltzmann equation at a constant relaxation time, on HSE06's bands with spin–orbit coupling, as our own script fitted them to its levels and r²SCAN's", "program": "The DFT code and BoltzTraP2 26.3.1", "known_error": "In our only tests with gaps over 1 eV in r²SCAN, on three oxides and TiCoSb, whose gaps reach 2.2 eV, it fell short of all 14 measured coefficients, typically by a third. Our checks add no k-points between the lines that a note describes, so a value can occasionally be off by several times what they show, above all where many bands cross near an edge, as in a supercell."}, "notes": ["Each mass is that of one parabolic band with as many holes and the same conductivity or Seebeck coefficient.", "The values without an axis are for grains of all orientations side by side.", "While one sign of carrier conducts, the coefficient depends on how the relaxation time changes with energy, and not on its length. The second set of values has scattering in proportion to the density of states, which in doped crystals missed measurements by more, nearly always falling short, and sometimes had the wrong sign.", "Doping only moves the Fermi level in the static crystal's bands, which is crude at 10²¹ per cm³. Phonon drag and polarons are left out, and whether the crystal can be so doped or so heated isn't calculated.", "The remaining notes are on the crystal's structure and ground state.", "In a wide-gap oxide of Ti, V, Nb, Ta, Mo or W, the gap in r²SCAN is typically 0 to 15% below the measured edge of absorption, by our tests."], "caution": "Some of these results are doubtful; see the notes after them.", "values": {"net_doping_per_cm3": [1e+18, 1e+19, 1e+20, 1e+21], "seebeck_coefficient_microvolt_per_K": {"300 K": [515, 319, 146, 80], "600 K": [651, 454, 266, 128], "900 K": [738, 540, 346, 172]}, "seebeck_coefficient_with_scattering_by_density_of_states_microvolt_per_K": {"300 K": [459, 264, 91, -51], "600 K": [562, 364, 173, 8], "900 K": [640, 442, 246, 62]}, "seebeck_coefficient_by_axis_microvolt_per_K": {"a": {"300 K": [517, 322, 147, 72], "600 K": [647, 450, 262, 119], "900 K": [732, 534, 339, 164]}, "c": {"300 K": [509, 313, null, null], "600 K": [null, null, null, null], "900 K": [null, null, null, null]}}, "conductivity_over_relaxation_time_1e18_per_ohm_m_s": {"300 K": [0.023, 0.23, 2.1, 13], "600 K": [0.015, 0.15, 1.4, 9.2], "900 K": [0.0087, 0.087, 0.84, 6.5]}, "conductivity_over_relaxation_time_by_axis_1e18_per_ohm_m_s": {"a": {"300 K": [0.025, 0.25, 2.3, 13], "600 K": [0.016, 0.16, 1.5, 9.6], "900 K": [0.0092, 0.091, 0.88, 6.6]}, "c": {"300 K": [0.019, 0.19, 1.7, null], "600 K": [null, null, null, null], "900 K": [null, null, null, null]}}, "fermi_level_below_the_valence_band_top_eV": {"300 K": [-0.09, -0.03, 0.05, 0.19], "600 K": [-0.26, -0.14, -0.01, 0.14], "900 K": [-0.48, -0.3, -0.12, 0.08]}, "conductivity_mass_in_electron_masses": {"300 K": [1.2, 1.2, 1.3, 2.2], "600 K": [1.9, 1.9, 2.0, 3.1], "900 K": [3.2, 3.2, 3.4, 4.4]}, "seebeck_mass_in_electron_masses": {"300 K": [1.2, 1.2, 1.3, 2.8], "600 K": [1.7, 1.7, 1.8, 2.5], "900 K": [2.2, 2.2, 2.3, 2.5]}, "highest_power_factor_over_relaxation_time_1e10_W_per_m_K2_s": {"300 K": 8.0, "600 K": 15, "900 K": 19}, "doping_at_that_power_factor_per_cm3": {"300 K": 1e+21, "600 K": 8e+20, "900 K": 1e+21}, "seebeck_coefficient_at_that_power_factor_microvolt_per_K": {"300 K": 80, "600 K": 139, "900 K": 175}, "with_a_coefficient_of_at_least_100_microvolt_per_K": {"highest_power_factor_over_relaxation_time_1e10_W_per_m_K2_s": {"300 K": 4.9}, "doping_at_that_power_factor_per_cm3": {"300 K": 3e+20}, "seebeck_coefficient_at_that_power_factor_microvolt_per_K": {"300 K": 101}}, "gap_of_these_bands_eV": 4.83}, "structure": {"cell": {"a": 5.416, "c": 11.268}, "sites": [["Ba", "2b", 0, 0, 0], ["Zr", "2c", "1/3", "2/3", 0.25], ["W", "2d", "2/3", "1/3", 0.25], ["O", "12i", 0.0226, 0.4018, 0.6517]], "relaxed_in": "r²SCAN", "starting_structure": "a calculated one from the Alexandria database"}, "ground_state": {"method": "r²SCAN", "program": "dft", "energy_above_hull_meV_per_atom": 91, "magnetic_order": "none"}, "notes_on_the_results": {"notes": ["The bands are r²SCAN's, corrected by a fit to HSE06's own levels at 36 k-points. Near the edges the fit misses a point that is left out of it by about 2 meV, on average.", "The bands have a gap of 4.83 eV, against a gap of 3.76 eV in r²SCAN with spin–orbit coupling.", "Within 0.3 eV of their top, the valence bands have maxima at Γ (one valley), at M (3 valleys, 0.18 eV lower) and at a point near k = (0.67, −0.33, 0.39) (2 valleys, 0.23 eV lower). Here k is in the reciprocal axes of the conventional cell. Valleys with a barrier of under 15 meV between them count as one. Where two bands cross, the interpolation can make the crossing look like a valley.", "The sums count the calculated bands' states within 1.2 eV of the band edges, with BoltzTraP2's limit on the Fermi function's argument (fd._FD_XMAX) set to 60. For the second set, our script finds the mean squared velocity at each energy in bins of 0.005 meV, on up to eight randomly shifted k-meshes.", "BoltzTraP2 interpolated the bands from 109 k-points that symmetry leaves distinct, and misses further points near the edges by about 2 meV. The crystal's lattice planes lie up to 11.3 Å apart, so each k-point near a band edge was put on a line of 16 across the zone, at right angles to those planes. As a check, the sums were repeated with lines of half as many, and with a Fourier series that is smoother from one line to the next, each time with other random shifts. That changes the given tables of Seebeck coefficients and conductivities by 4% or less, with a coefficient's size taken as at least 86 μV/K and at most 500. Any that it changes by over 5%, or doesn't give, is null, as is an axis's coefficient wherever its conductivity is. So is any mass or power factor that rests on one, or itself changes by over 10%, or whose best doping isn't settled.", "The highest power factor is sought among the dopings of 10¹⁷ to 10²¹ per cm³ that give the coefficient the carriers' own sign, and leave the Fermi level within 0.5 eV of the gap. At 300 K it is still rising at one of those limits. At 300 K its coefficient is under 100 μV/K in size, so the carriers' own conduction of heat would leave a poor thermoelectric."]}, "run_times": {"this_property": ["r²SCAN+SOC single point with band energies, 4 runs (18 atoms, 48 k-points): from 6 s (bands at 6 k-points) to 55 s (bands at 38 k-points) on 16 vCPUs, summing to 85 s.", "Gaussian-process model of a hybrid's correction to the bands, 3 runs: 2 s each on 4 vCPUs (AMD EPYC), summing to 6 s.", "HSE06+SOC single point with band energies, 3 runs (18 atoms, 18 k-points, light settings): from 89 s to 3.7 min (both of those: bands at 9 k-points) on 16 vCPUs, summing to 7.1 min.", "r²SCAN+SOC single point with band energies (18 atoms, 48 k-points, bands at 81 k-points): 56 s on 16 vCPUs (Intel Xeon).", "BoltzTraP2, band interpolation and Boltzmann transport, 3 runs (18 atoms, 18 bands): from 26 s (57 irreducible k-points) to 33 s (109 irreducible k-points) on 4 vCPUs (AMD EPYC), summing to 88 s.", "BoltzTraP2, band interpolation and search for valleys (18 atoms, 18 bands, 34 irreducible k-points): 3 s on 4 vCPUs (AMD EPYC).", "Together these used 2.6 vCPU-hours."]}}